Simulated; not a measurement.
{"formula": "Ge7Si9", "space_group": "P1", "property": "refractive index and optical absorption", "method": {"name": "r²SCAN by independent particles, moved to HSE06's gap, without excitons, local fields, phonons or spin–orbit coupling", "program": "dft", "known_error": "In our tests on 54 crystals with direct gaps over 1.2 eV, it missed the refractive index measured below the gap by 3% on average, while Abbe numbers were about a quarter too high, and absorption near the edge was often only half the measured."}, "notes": ["The onsets share the error of HSE06's gap. In our tests on 150 semiconductors to which it gave 1 to 4 eV, HSE06 missed the measured gap by 0.3 eV on average, and was up to about 1 eV too narrow in ionic ones.", "Coordinates of k are in the reciprocal axes of the conventional cell."], "caution": "Some of these results are doubtful; see the notes after them.", "values": {"refractive_index_at_long_wavelengths": 3.5, "electronic_permittivity": 12.3, "refractive_index_at_589_nm": 4.13, "refractive_index_at_589_nm_by_polarisation": {"at 37° from b": 4.12, "at 37° from c": 4.13, "at 48° from a": 4.14}, "birefringence_at_long_wavelengths": 0.009, "birefringence_at_589_nm": 0.02, "abbe_number": null, "onset_of_direct_absorption_at_1_per_μm_eV": 2.25, "onset_above_band_gap_eV": 1.18, "onset_of_direct_absorption_at_10_per_μm_eV": 2.74, "direct_absorption_at_589_nm_per_μm": 0.3, "efficiency_of_an_ideal_solar_cell_0.5_μm_thick_by_direct_absorption_percent": 7.9}, "structure": {"cell": {"a": 6.778, "b": 10.355, "c": 10.355, "alpha": 98.25, "beta": 102.58, "gamma": 102.58}, "sites": [["Ge", "1a", 0, 0, 0], ["Ge", "1a", 0.001, 0.6252, 0.8746], ["Ge", "1a", 0.0016, 0.3761, 0.1308], ["Ge", "1a", 0.1276, 0.186, 0.196], ["Ge", "1a", 0.1288, 0.4345, 0.9384], ["Ge", "1a", 0.1283, 0.8117, 0.0702], ["Ge", "1a", 0.1336, 0.5676, 0.3219], ["Ge", "1a", 0.5026, 0.1238, 0.88], ["Ge", "1a", 0.51, 0.2495, 0.2564], ["Ge", "1a", 0.5113, 0.5021, 0.0062], ["Ge", "1a", 0.5116, 0.8758, 0.1322], ["Ge", "1a", 0.6315, 0.19, 0.689], ["Ge", "1a", 0.6331, 0.8154, 0.5682], ["Ge", "1a", 0.635, 0.4425, 0.4465], ["Si", "1a", 0.0038, 0.7543, 0.26], ["Si", "1a", 0.0054, 0.1255, 0.3854], ["Si", "1a", 0.0078, 0.2476, 0.7504], ["Si", "1a", 0.0113, 0.502, 0.5099], ["Si", "1a", 0.0109, 0.8763, 0.6291], ["Si", "1a", 0.1274, 0.062, 0.8124], ["Si", "1a", 0.1317, 0.9403, 0.444], ["Si", "1a", 0.132, 0.3141, 0.5678], ["Si", "1a", 0.1339, 0.6906, 0.6904], ["Si", "1a", 0.502, 0.3783, 0.6312], ["Si", "1a", 0.5024, 0.0011, 0.5021], ["Si", "1a", 0.5032, 0.7501, 0.7552], ["Si", "1a", 0.5092, 0.6283, 0.3797], ["Si", "1a", 0.6256, 0.5641, 0.8143], ["Si", "1a", 0.6259, 0.9345, 0.9397], ["Si", "1a", 0.6287, 0.3118, 0.0672], ["Si", "1a", 0.6354, 0.6885, 0.1965], ["Si", "1a", 0.6358, 0.0628, 0.3214]], "relaxed_in": "r²SCAN", "starting_structure": "a calculated one from the Open Quantum Materials Database"}, "ground_state": {"method": "r²SCAN", "program": "dft", "energy_above_hull_meV_per_atom": 8, "magnetic_order": "none"}, "notes_on_the_results": {"notes": ["Every transition is moved up by 0.32 eV, which makes the least direct gap 1.20 eV, as in HSE06. The band gap in HSE06 is 1.06 eV, and without phonons nothing is absorbed between the two.", "The transition across r²SCAN's least direct gap, at a point near k = (−0.04, 0.03, 0.09), is forbidden or nearly so: its Kane energy 2|p|²/m is under 0.01 eV. The first transition at that point whose mean Kane energy is 1 eV or more lies 1.41 eV higher.", "Direct absorption that is under 1 per μm, but can still matter in a thick piece, begins at the least direct gap of 1.20 eV.", "Some polarisation reaches 1 per μm at 2.20 eV, and at 2.33 eV all of them do, a spread of 0.12 eV. The first polarisation lies at 49° from b and the last at 37° from b, 84° apart.", "Up to 8 eV, the mean ε₂, smoothed by 0.1 eV, has a peak of 39 at 4.4 eV.", "Light of 589 nm lies above the direct gap, so the index there is the real part of a complex one, which we haven't tested and which can change fast with the wavelength. The mean index rises by 0.7599 from 656 to 486 nm, for an Abbe number of 4.1, which doesn't count, since the crystal absorbs at or near those wavelengths.", "Sunlight (AM1.5G) offers 45.0 mA/cm² above the band gap of 1.06 eV, of which a film 500 nm thick on a mirror, with no reflection at its front, absorbs 11.7 by direct transitions. With only the radiative loss of a perfect absorber with that gap, a film's efficiency would be 7.9%.", "Spin–orbit coupling, which is left out, narrows the band gap by 0.05 eV, and may move the onsets by as much.", "The remaining notes are on the crystal's structure and ground state.", "At its size, the gap in r²SCAN is typically 20 to 40% too narrow, by our tests, and can be under half the real one."]}, "run_times": {"this_property": ["HSE06 single point with band energies (32 atoms, 18 k-points, bands at 12 k-points): 80 s on 32 vCPUs (AMD EPYC).", "r²SCAN single point with independent-particle optics (32 atoms, 60 k-points, 30-point k-mesh for the optics, 262 bands, k·p interpolation between the k-points): 2.1 min on 16 vCPUs (AMD EPYC).", "r²SCAN single point with independent-particle optics (32 atoms, 60 k-points, 1 k-point for the optics, 45 empty bands): 72 s on 16 vCPUs (AMD EPYC).", "Together these used 96 vCPU-minutes."]}}